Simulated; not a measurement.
{"material": "Nb₃Ge on O-terminated diamond(111)", "family": "contacts to diamond", "design": {"semiconductor": "diamond", "face": "(111)", "contact": "Nb3Ge", "termination": "O"}, "name": "Nb₃Ge on O-terminated diamond(111)", "semiconductor": "diamond", "semiconductor_face": "(111)", "contact": "Nb3Ge", "contact_structure": "A15", "contact_space_group": "Pm-3n", "spin": "none, so any magnetic order is left out", "terminating_element": "O", "segregated_element": null, "method": "Periodic cells of alternating semiconductor and contact, each with two interfaces and its own orientation of the contact, which takes the strain. The learned potential PET-MAD chose each cell's endings and arrangement. Our DFT code then relaxed all but the semiconductor's middle in r²SCAN (PAW, 480 eV). A barrier joins r²SCAN's Fermi level to the bulk's HSE06 band edges through the electrostatic potential in that middle, with spin–orbit coupling in the valence edge. It and the interface energy are means of the cell's two interfaces. The interface energy is against the bulk semiconductor and the strained contact, whose strain energy is the learned potential's, at the chemical potentials given, which are in the middle of any range that is left free, and against the pure element for any added atoms. That with no reservoir has each cell at the potentials that favour it least, of those that the two crystals allow. A relaxation has settled once its forces are under 0.12 eV/Å and the next step promises under 0.03 eV, or once they are under 0.35 eV/Å and two steps have gained under 0.03 eV.", "check_against_measurements": {"summary": "This method failed its comparison with measurements on such contacts. Against published hole barriers of 38 contacts on bare or terminated diamond, it was 0.62 eV off (root mean square), and 0.31 eV too high on average. The difference between two contacts or terminations was 0.66 eV off, which ties with the 0.67 eV of predicting none. Compounds and interface energies are unchecked. That comparison came before terminated faces were made to keep their order, and a rerun of most of those cases was no better. The calculated gap is 5.30 eV, against a measured 5.47 (as quoted by Baumann and Nemanich, Journal of Applied Physics 83, 2072, 1998). So these values are this method's, and aren't known to be a real contact's.", "properties": {}}, "notes": ["the interface energy includes the added atoms' binding, against their own gas or crystal, so it can be negative", "every interface is clean and at 0 K; the search lets the outer 3 to 4 Å of each crystal mix, which for a reactive metal can take up most or all of the contact, as that may be only 11 Å thick", "the search is short and can miss the lowest arrangement, and the barriers have no image lowering or band bending", "the k-mesh is shifted to leave out the zone's centre, so states at a band's very edge aren't sampled; a negative barrier means that the Fermi level lies in the band, and its size is rough", "VASP supplied the band edges' small steps from the k-mesh to the true extrema, and the spin–orbit shift", "each face has one terminating atom for each of its outer atoms, and the search favoured arrangements that keep that layer on it under the contact"], "electron_barrier_eV": 3.65, "hole_barrier_eV": 1.65, "hse06_band_gap_eV": 5.3, "interface_energy_J_per_m2": -4.05, "interface_energy_with_no_reservoir_J_per_m2": -4.05, "values_are": "means over the cells", "cells_without_a_result": 0, "barrier_standard_error_eV": 0.37, "barrier_standard_error_is": "from the 0.52 eV by which such a contact's cells usually scatter", "chemical_potentials_against_the_elements_eV": {"C": 0.0, "Nb": -0.22, "Ge": -0.67}, "cells": [{"contact_face": "(111)", "contact_strains_percent": [3.8, 3.8], "area_angstrom2": 49.4, "formula": "C180Ge10Nb30O18", "electron_barrier_eV": 3.63, "hole_barrier_eV": 1.67, "interface_energy_J_per_m2": -4.05, "rough_electron_barriers_at_the_semiconductors_upper_and_lower_faces_from_the_field_in_its_middle_eV": [3.49, 3.78], "k_mesh": [4, 4, 1], "largest_force_eV_per_angstrom": 0.23, "relaxation_settled": true, "thickest_mixed_layer_angstrom": 0.0, "contact_atoms": 40, "contact_atoms_over_3.6_angstrom_from_the_semiconductors": 30, "structure_from_the_learned_potential": {"lattice_angstrom": [[7.553, 0.0, 0.0], [-3.777, 6.541, 0.0], [1.482, 2.012, 37.471]], "species": ["Ge", "Nb", "Nb", "Nb", "Ge", "Nb", "Nb", "Nb", "Ge", "O", "O", "O", "O", "O", "O", "O", "O", "O", "C", "C", "C", "C", "C", "C", "C", "C", "C", "C", "C", "C", "C", "C", "C", "C", "C", "C", "C", "C", "C", "C", "C", "C", "C", "C", "C", "C", "C", "C", "C", "C", "C", "C", "C", "C", "C", "C", "C", "C", "C", "C", "C", "C", "C", "C", "C", "C", "C", "C", "C", "C", "C", "C", "C", "C", "C", "C", "C", "C", "C", "C", "C", "C", "C", "C", "C", "C", "C", "C", "C", "C", "C", "C", "C", "C", "C", "C", "C", "C", "C", "C", "C", "C", "C", "C", "C", "C", "C", "C", "C", "C", "C", "C", "C", "C", "C", "C", "C", "C", "C", "C", "C", "C", "C", "C", "C", "C", "C", "C", "C", "C", "C", "C", "C", "C", "C", "C", "C", "C", "C", "C", "C", "C", "C", "C", "C", "C", "C", "C", "C", "C", "C", "C", "C", "C", "C", "C", "C", "C", "C", "C", "C", "C", "C", "C", "C", "C", "C", "C", "C", "C", "C", "C", "C", "C", "C", "C", "C", "C", "C", "C", "C", "C", "C", "C", "C", "C", "C", "C", "C", "C", "C", "C", "C", "C", "C", "C", "C", "C", "O", "O", "O", "O", "O", "O", "O", "O", "O", "Nb", "Nb", "Nb", "Nb", "Nb", "Nb", "Ge", "Ge", "Nb", "Nb", "Nb", "Ge", "Nb", "Nb", "Nb", "Ge", "Nb", "Nb", "Nb", "Ge", "Nb", "Nb", "Nb", "Ge", "Nb", "Nb", "Nb", "Ge", "Nb", "Nb", "Nb"], "cartesian_positions_angstrom": [[0.15, 5.97, -15.554], [-0.688, 3.251, -15.046], [2.929, 6.531, -15.03], [2.1, 1.544, -14.975], [3.935, 3.774, -14.578], [4.705, 1.291, -13.328], [1.349, 4.674, -13.27], [-1.668, 5.349, -13.203], [0.09, 1.457, -13.007], [6.229, 2.172, -11.968], [-3.726, 6.489, -11.953], [1.301, 2.284, -11.948], [1.264, 6.434, -11.948], [-0.116, 4.408, -11.948], [3.787, 2.172, -11.902], [2.554, 0.08, -11.884], [2.566, 4.349, -11.888], [5.018, 4.343, -11.886], [1.26, 2.2, -10.542], [-3.76, 6.543, -10.545], [6.283, 2.171, -10.54], [1.263, 6.518, -10.528], [-0.023, 4.376, -10.525], [3.782, 2.177, -10.527], [2.527, 4.359, -10.513], [2.525, 0.013, -10.5], [5.034, 4.361, -10.506], [-0.008, 2.911, -10.033], [6.3, 0.72, -10.027], [1.258, 0.742, -10.012], [1.254, 5.079, -10.009], [2.518, 2.904, -10.006], [5.037, 2.905, -10.006], [3.785, 0.724, -9.997], [3.779, 5.095, -10.002], [-1.261, 5.096, -9.988], [-0.002, 2.912, -8.478], [1.252, 0.734, -8.47], [6.296, 0.72, -8.475], [1.248, 5.084, -8.465], [2.518, 2.902, -8.469], [5.034, 2.902, -8.466], [3.782, 5.096, -8.465], [3.787, 0.728, -8.459], [-1.256, 5.088, -8.454], [-0.004, 1.459, -7.954], [1.261, 3.631, -7.955], [-1.262, 3.63, -7.952], [2.517, 1.449, -7.956], [2.515, 5.81, -7.958], [3.774, 3.638, -7.957], [-2.513, 5.82, -7.946], [5.044, 1.453, -7.948], [0.0, 5.818, -7.945], [-0.003, 1.452, -6.411], [2.518, 5.814, -6.417], [-1.259, 3.636, -6.413], [1.261, 3.631, -6.416], [2.517, 1.456, -6.417], [3.773, 3.631, -6.414], [-2.518, 5.817, -6.41], [0.0, 5.809, -6.411], [5.039, 1.454, -6.408], [-2.521, 4.361, -5.902], [-1.256, 2.183, -5.9], [7.551, -0.001, -5.899], [2.517, 4.362, -5.9], [1.257, 2.18, -5.903], [0.003, 4.356, -5.902], [3.776, 2.176, -5.898], [5.035, -0.002, -5.904], [2.521, 0.003, -5.903], [-2.517, 4.36, -4.362], [-1.257, 2.18, -4.363], [-0.002, -0.0, -4.363], [2.518, -0.002, -4.365], [0.001, 4.36, -4.365], [2.516, 4.361, -4.362], [1.26, 6.54, -4.368], [1.258, 2.181, -4.366], [3.777, 2.18, -4.361], [5.038, 2.907, -3.85], [3.776, 5.087, -3.851], [6.292, 0.726, -3.85], [-0.0, 2.908, -3.85], [-1.256, 5.086, -3.85], [1.259, 0.727, -3.852], [2.517, 2.907, -3.853], [1.257, 5.088, -3.849], [3.778, 0.724, -3.852], [5.036, 2.907, -2.313], [3.777, 5.088, -2.313], [6.294, 0.727, -2.313], [0.0, 2.907, -2.313], [-1.259, 5.088, -2.313], [1.259, 0.727, -2.313], [2.518, 2.907, -2.313], [1.259, 5.088, -2.313], [3.777, 0.727, -2.313], [-1.259, 3.634, -1.799], [-2.518, 5.814, -1.799], [0.0, 1.454, -1.799], [1.259, 3.634, -1.799], [0.0, 5.814, -1.799], [2.518, 1.454, -1.799], [3.777, 3.634, -1.799], [2.518, 5.814, -1.799], [5.036, 1.454, -1.799], [-1.259, 3.634, -0.257], [-2.518, 5.814, -0.257], [0.0, 1.454, -0.257], [1.259, 3.634, -0.257], [0.0, 5.814, -0.257], [2.518, 1.454, -0.257], [3.777, 3.634, -0.257], [2.518, 5.814, -0.257], [5.036, 1.454, -0.257], [0.0, 4.361, 0.257], [-1.259, 6.541, 0.257], [1.259, 2.18, 0.257], [2.518, 4.361, 0.257], [1.259, 6.541, 0.257], [3.777, 2.18, 0.257], [5.036, 4.361, 0.257], [0.0, 0.0, 0.257], [-1.259, 2.18, 0.257], [0.0, 4.361, 1.799], [-1.259, 6.541, 1.799], [1.259, 2.18, 1.799], [2.518, 4.361, 1.799], [1.259, 6.541, 1.799], [3.777, 2.18, 1.799], [5.036, 4.361, 1.799], [0.0, 0.0, 1.799], [-1.259, 2.18, 1.799], [1.259, 5.088, 2.313], [3.777, 0.727, 2.313], [2.518, 2.907, 2.313], [3.777, 5.088, 2.313], [6.294, 0.727, 2.313], [5.036, 2.907, 2.313], [-1.259, 5.088, 2.313], [1.259, 0.727, 2.313], [0.0, 2.907, 2.313], [1.26, 5.093, 3.853], [3.778, 0.728, 3.852], [2.521, 2.91, 3.85], [3.778, 5.09, 3.852], [6.294, 0.729, 3.847], [5.033, 2.908, 3.851], [-1.255, 5.094, 3.85], [1.261, 0.728, 3.853], [0.002, 2.909, 3.851], [5.036, 1.454, 4.367], [0.001, 5.817, 4.37], [3.777, 3.639, 4.369], [2.518, 1.456, 4.363], [2.521, 5.819, 4.364], [-1.262, 3.637, 4.365], [1.264, 3.637, 4.363], [-2.519, 5.813, 4.37], [-0.002, 1.453, 4.366], [5.038, 1.454, 5.904], [0.001, 5.819, 5.902], [2.523, 1.457, 5.901], [3.777, 3.643, 5.91], [-1.26, 3.64, 5.906], [1.264, 3.635, 5.901], [2.528, 5.823, 5.906], [-2.514, 5.812, 5.911], [-0.001, 1.456, 5.906], [0.001, 4.363, 6.403], [-1.254, 6.546, 6.417], [5.036, 0.003, 6.417], [-1.263, 2.189, 6.418], [1.258, 2.182, 6.414], [3.787, 2.186, 6.419], [2.526, 4.372, 6.423], [3.786, 6.541, 6.43], [5.032, 4.361, 6.437], [-0.002, 4.363, 7.934], [1.264, 6.55, 7.955], [1.26, 2.19, 7.945], [-1.254, 6.543, 7.954], [2.527, 4.368, 7.961], [3.782, 2.191, 7.965], [6.294, 2.187, 7.956], [3.778, 6.54, 7.978], [5.032, 4.37, 7.995], [1.258, 5.084, 8.445], [1.268, 0.738, 8.45], [-0.005, 2.917, 8.463], [2.523, 2.913, 8.474], [3.778, 0.733, 8.474], [6.297, 0.738, 8.48], [-1.251, 5.09, 8.482], [5.044, 2.916, 8.498], [3.774, 5.091, 8.546], [1.237, 5.049, 9.801], [2.506, 2.901, 9.835], [1.309, 0.747, 9.834], [-0.003, 2.938, 9.868], [6.278, 0.745, 9.879], [-1.236, 5.099, 9.883], [3.789, 0.731, 9.911], [5.058, 2.916, 9.915], [3.78, 5.083, 9.95], [0.09, 1.452, 11.22], [1.326, 6.218, 11.263], [3.633, 2.394, 11.296], [-1.338, 6.493, 11.381], [-1.253, 3.723, 11.396], [3.7, 5.309, 11.884], [1.539, 3.653, 12.305], [5.606, 1.581, 13.254], [0.841, 1.777, 13.951], [0.53, 5.288, 13.938], [3.628, 3.61, 14.019], [-2.167, 5.746, 14.661], [3.566, 1.376, 15.219], [2.626, 6.308, 15.242], [-1.127, 3.096, 15.326], [1.64, 3.623, 16.066], [-0.216, 5.794, 16.747], [4.481, 4.121, 16.772], [0.693, 0.89, 16.74], [5.443, 1.421, 17.462], [-0.259, 3.609, 18.177], [2.626, 1.947, 18.186], [2.609, 5.268, 18.182], [-2.124, 5.795, 18.937], [-0.201, 1.435, 19.689], [0.722, 6.295, 19.688], [4.464, 3.073, 19.706], [1.672, 3.585, 20.327], [3.441, 5.758, 21.098], [-1.103, 4.068, 21.063], [2.658, 0.97, 21.085]]}, "structure_relaxed_in_r2scan": {"lattice_angstrom": [[7.553, 0.0, 0.0], [-3.777, 6.541, 0.0], [1.505, 1.862, 37.292]], "species": ["Ge", "Nb", "Nb", "Nb", "Ge", "Nb", "Nb", "Nb", "Ge", "O", "O", "O", "O", "O", "O", "O", "O", "O", "C", "C", "C", "C", "C", "C", "C", "C", "C", "C", "C", "C", "C", "C", "C", "C", "C", "C", "C", "C", "C", "C", "C", "C", "C", "C", "C", "C", "C", "C", "C", "C", "C", "C", "C", "C", "C", "C", "C", "C", "C", "C", "C", "C", "C", "C", "C", "C", "C", "C", "C", "C", "C", "C", "C", "C", "C", "C", "C", "C", "C", "C", "C", "C", "C", "C", "C", "C", "C", "C", "C", "C", "C", "C", "C", "C", "C", "C", "C", "C", "C", "C", "C", "C", "C", "C", "C", "C", "C", "C", "C", "C", "C", "C", "C", "C", "C", "C", "C", "C", "C", "C", "C", "C", "C", "C", "C", "C", "C", "C", "C", "C", "C", "C", "C", "C", "C", "C", "C", "C", "C", "C", "C", "C", "C", "C", "C", "C", "C", "C", "C", "C", "C", "C", "C", "C", "C", "C", "C", "C", "C", "C", "C", "C", "C", "C", "C", "C", "C", "C", "C", "C", "C", "C", "C", "C", "C", "C", "C", "C", "C", "C", "C", "C", "C", "C", "C", "C", "C", "C", "C", "C", "C", "C", "C", "C", "C", "C", "C", "C", "O", "O", "O", "O", "O", "O", "O", "O", "O", "Nb", "Nb", "Nb", "Nb", "Nb", "Nb", "Ge", "Ge", "Nb", "Nb", "Nb", "Ge", "Nb", "Nb", "Nb", "Ge", "Nb", "Nb", "Nb", "Ge", "Nb", "Nb", "Nb", "Ge", "Nb", "Nb", "Nb", "Ge", "Nb", "Nb", "Nb"], "cartesian_positions_angstrom": [[0.172, 6.068, -15.572], [-0.585, 3.327, -15.114], [2.929, 6.656, -15.085], [2.131, 1.618, -14.921], [3.943, 3.846, -14.57], [4.68, 1.27, -13.347], [1.442, 4.81, -13.298], [-1.575, 5.268, -13.219], [0.062, 1.438, -12.972], [6.233, 2.178, -11.981], [-3.738, 6.488, -11.942], [1.295, 2.26, -11.96], [1.269, 6.446, -11.941], [-0.074, 4.4, -11.993], [3.786, 2.191, -11.922], [2.552, 0.075, -11.92], [2.58, 4.327, -11.892], [5.001, 4.348, -11.895], [1.259, 2.192, -10.561], [-3.767, 6.541, -10.551], [6.278, 2.174, -10.56], [1.262, 6.522, -10.539], [-0.018, 4.376, -10.56], [3.78, 2.182, -10.548], [2.532, 4.355, -10.528], [2.521, 0.015, -10.534], [5.032, 4.358, -10.527], [-0.009, 2.912, -10.057], [6.294, 0.724, -10.036], [1.26, 0.736, -10.03], [1.257, 5.078, -10.028], [2.517, 2.905, -10.02], [5.036, 2.905, -10.018], [3.784, 0.727, -10.021], [3.783, 5.092, -10.007], [-1.266, 5.095, -10.022], [-0.001, 2.909, -8.496], [1.261, 0.732, -8.487], [6.292, 0.726, -8.488], [1.254, 5.086, -8.483], [2.515, 2.904, -8.481], [5.04, 2.906, -8.478], [3.782, 5.09, -8.473], [3.786, 0.724, -8.478], [-1.258, 5.091, -8.481], [-0.001, 1.454, -7.976], [1.256, 3.634, -7.968], [-1.254, 3.635, -7.97], [2.522, 1.452, -7.971], [2.518, 5.814, -7.971], [3.777, 3.632, -7.966], [-2.514, 5.821, -7.961], [5.039, 1.455, -7.963], [-0.001, 5.813, -7.963], [-0.0, 1.454, -6.432], [2.517, 5.814, -6.429], [-1.257, 3.632, -6.428], [1.258, 3.632, -6.424], [2.521, 1.45, -6.431], [3.778, 3.633, -6.424], [-2.516, 5.817, -6.42], [0.002, 5.815, -6.424], [5.037, 1.45, -6.423], [-2.515, 4.361, -5.911], [-1.258, 2.179, -5.913], [7.552, 0.001, -5.911], [2.518, 4.361, -5.911], [1.261, 2.176, -5.917], [-0.0, 4.361, -5.912], [3.777, 2.178, -5.911], [5.037, -0.003, -5.904], [2.521, 0.0, -5.906], [-2.517, 4.36, -4.368], [-1.256, 2.182, -4.371], [0.0, -0.001, -4.369], [2.514, 0.001, -4.365], [-0.002, 4.357, -4.37], [2.517, 4.358, -4.368], [1.261, 6.54, -4.363], [1.258, 2.179, -4.375], [3.776, 2.182, -4.369], [5.037, 2.906, -3.854], [3.776, 5.086, -3.856], [6.297, 0.73, -3.854], [0.003, 2.905, -3.853], [-1.258, 5.088, -3.855], [1.256, 0.73, -3.854], [2.515, 2.905, -3.855], [1.257, 5.084, -3.855], [3.776, 0.728, -3.855], [5.036, 2.907, -2.313], [3.777, 5.088, -2.313], [6.294, 0.727, -2.313], [0.0, 2.907, -2.313], [-1.259, 5.088, -2.313], [1.259, 0.727, -2.313], [2.518, 2.907, -2.313], [1.259, 5.088, -2.313], [3.777, 0.727, -2.313], [-1.259, 3.634, -1.799], [-2.518, 5.814, -1.799], [0.0, 1.454, -1.799], [1.259, 3.634, -1.799], [0.0, 5.814, -1.799], [2.518, 1.454, -1.799], [3.777, 3.634, -1.799], [2.518, 5.814, -1.799], [5.036, 1.454, -1.799], [-1.259, 3.634, -0.257], [-2.518, 5.814, -0.257], [0.0, 1.454, -0.257], [1.259, 3.634, -0.257], [0.0, 5.814, -0.257], [2.518, 1.454, -0.257], [3.777, 3.634, -0.257], [2.518, 5.814, -0.257], [5.036, 1.454, -0.257], [0.0, 4.361, 0.257], [-1.259, 6.541, 0.257], [1.259, 2.18, 0.257], [2.518, 4.361, 0.257], [1.259, 6.541, 0.257], [3.777, 2.18, 0.257], [5.036, 4.361, 0.257], [0.0, 0.0, 0.257], [-1.259, 2.18, 0.257], [0.0, 4.361, 1.799], [-1.259, 6.541, 1.799], [1.259, 2.18, 1.799], [2.518, 4.361, 1.799], [1.259, 6.541, 1.799], [3.777, 2.18, 1.799], [5.036, 4.361, 1.799], [0.0, 0.0, 1.799], [-1.259, 2.18, 1.799], [1.259, 5.088, 2.313], [3.777, 0.727, 2.313], [2.518, 2.907, 2.313], [3.777, 5.088, 2.313], [6.294, 0.727, 2.313], [5.036, 2.907, 2.313], [-1.259, 5.088, 2.313], [1.259, 0.727, 2.313], [0.0, 2.907, 2.313], [1.259, 5.088, 3.854], [3.777, 0.726, 3.853], [2.52, 2.908, 3.856], [3.778, 5.085, 3.855], [6.295, 0.723, 3.854], [5.033, 2.909, 3.853], [-1.261, 5.086, 3.854], [1.259, 0.725, 3.857], [0.0, 2.907, 3.857], [5.036, 1.455, 4.363], [-0.002, 5.814, 4.364], [3.778, 3.634, 4.375], [2.518, 1.454, 4.368], [2.519, 5.812, 4.37], [-1.263, 3.633, 4.37], [1.26, 3.635, 4.368], [-2.519, 5.813, 4.372], [-0.002, 1.451, 4.369], [5.036, 1.454, 5.902], [-0.001, 5.817, 5.903], [2.523, 1.454, 5.912], [3.783, 3.636, 5.92], [-1.261, 3.636, 5.913], [1.26, 3.636, 5.908], [2.52, 5.814, 5.913], [-2.515, 5.814, 5.919], [-0.0, 1.454, 5.912], [-0.004, 4.364, 6.416], [-1.254, 6.542, 6.429], [5.032, 0.004, 6.419], [-1.263, 2.18, 6.422], [1.26, 2.182, 6.418], [3.785, 2.18, 6.432], [2.527, 4.364, 6.426], [3.777, 6.538, 6.431], [5.036, 4.366, 6.443], [-0.006, 4.359, 7.95], [1.257, 6.539, 7.959], [1.259, 2.183, 7.951], [-1.256, 6.544, 7.975], [2.527, 4.363, 7.968], [3.782, 2.183, 7.983], [6.292, 2.183, 7.966], [3.776, 6.538, 7.986], [5.035, 4.363, 8.007], [1.256, 5.074, 8.451], [1.265, 0.733, 8.466], [-0.005, 2.911, 8.467], [2.516, 2.91, 8.474], [3.777, 0.729, 8.486], [6.286, 0.725, 8.47], [-1.255, 5.092, 8.498], [5.046, 2.913, 8.514], [3.775, 5.09, 8.564], [1.236, 5.021, 9.804], [2.487, 2.92, 9.833], [1.304, 0.74, 9.848], [-0.009, 2.925, 9.855], [6.233, 0.707, 9.862], [-1.243, 5.115, 9.898], [3.781, 0.736, 9.928], [5.065, 2.915, 9.925], [3.776, 5.096, 9.969], [-0.004, 1.411, 11.183], [1.266, 6.196, 11.278], [3.66, 2.381, 11.268], [-1.343, 6.472, 11.45], [-1.181, 3.756, 11.438], [3.701, 5.414, 11.942], [1.56, 3.619, 12.189], [5.668, 1.561, 13.195], [0.908, 1.764, 13.813], [0.509, 5.048, 13.926], [3.658, 3.556, 13.9], [-2.161, 5.693, 14.457], [3.574, 1.242, 15.004], [2.618, 6.175, 15.116], [-1.056, 3.008, 15.221], [1.713, 3.502, 15.963], [-0.2, 5.795, 16.644], [4.504, 4.066, 16.625], [0.685, 0.803, 16.594], [5.488, 1.353, 17.333], [-0.236, 3.529, 18.022], [2.674, 1.839, 18.051], [2.656, 5.193, 17.998], [-2.097, 5.715, 18.782], [-0.164, 1.378, 19.518], [0.752, 6.256, 19.544], [4.55, 3.012, 19.522], [1.772, 3.511, 20.116], [3.514, 5.686, 20.923], [-1.05, 3.998, 20.921], [2.721, 0.893, 20.946]]}}, {"contact_face": "(111)", "contact_strains_percent": [3.8, 3.8], "area_angstrom2": 49.4, "formula": "C198Ge9Nb27O18", "electron_barrier_eV": 3.66, "hole_barrier_eV": 1.64, "interface_energy_J_per_m2": -4.05, "rough_electron_barriers_at_the_semiconductors_upper_and_lower_faces_from_the_field_in_its_middle_eV": [3.8, 3.52], "k_mesh": [4, 4, 1], "largest_force_eV_per_angstrom": 0.342, "relaxation_settled": true, "thickest_mixed_layer_angstrom": 0.0, "contact_atoms": 36, "contact_atoms_over_3.6_angstrom_from_the_semiconductors": 26, "structure_from_the_learned_potential": {"lattice_angstrom": [[7.553, 0.0, 0.0], [-3.777, 6.541, 0.0], [-1.407, 1.826, 38.085]], "species": ["Nb", "Nb", "Nb", "Ge", "Ge", "Nb", "Nb", "Nb", "Nb", "Nb", "Nb", "O", "O", "O", "O", "O", "O", "O", "O", "O", "C", "C", "C", "C", "C", "C", "C", "C", "C", "C", "C", "C", "C", "C", "C", "C", "C", "C", "C", "C", "C", "C", "C", "C", "C", "C", "C", "C", "C", "C", "C", "C", "C", "C", "C", "C", "C", "C", "C", "C", "C", "C", "C", "C", "C", "C", "C", "C", "C", "C", "C", "C", "C", "C", "C", "C", "C", "C", "C", "C", "C", "C", "C", "C", "C", "C", "C", "C", "C", "C", "C", "C", "C", "C", "C", "C", "C", "C", "C", "C", "C", "C", "C", "C", "C", "C", "C", "C", "C", "C", "C", "C", "C", "C", "C", "C", "C", "C", "C", "C", "C", "C", "C", "C", "C", "C", "C", "C", "C", "C", "C", "C", "C", "C", "C", "C", "C", "C", "C", "C", "C", "C", "C", "C", "C", "C", "C", "C", "C", "C", "C", "C", "C", "C", "C", "C", "C", "C", "C", "C", "C", "C", "C", "C", "C", "C", "C", "C", "C", "C", "C", "C", "C", "C", "C", "C", "C", "C", "C", "C", "C", "C", "C", "C", "C", "C", "C", "C", "C", "C", "C", "C", "C", "C", "C", "C", "C", "C", "C", "C", "C", "C", "C", "C", "C", "C", "C", "C", "C", "C", "C", "C", "C", "C", "C", "C", "C", "C", "O", "O", "O", "O", "O", "O", "O", "O", "O", "Ge", "Nb", "Nb", "Nb", "Ge", "Nb", "Nb", "Nb", "Ge", "Nb", "Nb", "Nb", "Ge", "Nb", "Nb", "Nb", "Ge", "Nb", "Nb", "Nb", "Ge", "Nb", "Nb", "Nb", "Ge"], "cartesian_positions_angstrom": [[1.16, 4.977, -16.07], [1.077, 1.448, -15.979], [-1.818, 3.476, -15.997], [4.158, 1.158, -15.301], [0.163, 3.152, -14.348], [2.671, 4.189, -13.929], [6.374, 0.687, -13.451], [-2.607, 5.765, -13.427], [0.118, 5.59, -13.335], [2.271, 1.672, -13.298], [5.076, 2.983, -13.27], [2.514, 4.358, -11.995], [5.051, 0.019, -11.964], [2.519, 0.005, -11.95], [0.006, 0.005, -11.932], [3.78, 2.173, -11.926], [6.311, 2.163, -11.921], [-2.49, 4.387, -11.883], [-0.014, 4.36, -11.87], [1.202, 2.19, -11.846], [2.518, 4.361, -10.593], [5.042, 0.002, -10.552], [-3.775, 6.542, -10.532], [3.773, 2.185, -10.527], [6.294, 2.176, -10.517], [0.002, 4.365, -10.509], [-1.262, 6.542, -10.514], [-2.512, 4.37, -10.499], [1.25, 2.183, -10.49], [1.268, 5.09, -10.03], [3.772, 5.088, -10.026], [3.779, 0.729, -10.023], [6.295, 0.724, -10.02], [2.518, 2.916, -10.019], [5.034, 2.909, -10.005], [1.255, 0.725, -10.001], [-1.256, 5.091, -9.991], [-0.005, 2.91, -9.99], [1.266, 5.093, -8.481], [3.774, 5.09, -8.477], [3.778, 0.73, -8.476], [6.298, 0.725, -8.476], [2.519, 2.916, -8.477], [1.26, 0.724, -8.467], [5.033, 2.907, -8.467], [-1.258, 5.096, -8.462], [-0.003, 2.911, -8.463], [1.262, 3.641, -7.956], [0.001, 1.456, -7.954], [2.519, 1.458, -7.964], [5.039, 1.452, -7.961], [2.518, 5.816, -7.956], [-2.518, 5.817, -7.951], [0.005, 5.82, -7.958], [3.775, 3.639, -7.956], [-1.261, 3.638, -7.951], [1.262, 3.638, -6.412], [0.003, 1.457, -6.414], [2.521, 1.459, -6.423], [2.522, 5.817, -6.413], [-2.519, 5.817, -6.414], [5.039, 1.459, -6.42], [0.005, 5.819, -6.417], [3.778, 3.639, -6.414], [-1.257, 3.636, -6.413], [1.264, 2.181, -5.908], [1.263, 6.548, -5.906], [3.778, 2.183, -5.908], [2.52, 4.365, -5.902], [-1.257, 6.546, -5.911], [-1.257, 2.182, -5.907], [0.002, 0.004, -5.905], [5.038, 4.364, -5.907], [0.001, 4.366, -5.904], [3.777, 2.183, -4.364], [5.034, 0.006, -4.361], [1.26, 2.182, -4.366], [3.776, 6.545, -4.365], [6.292, 2.186, -4.368], [2.521, 4.365, -4.361], [2.519, 0.002, -4.367], [-2.514, 4.362, -4.366], [0.007, 4.364, -4.362], [5.036, 2.911, -3.852], [3.781, 5.091, -3.855], [6.295, 0.733, -3.856], [-0.001, 2.908, -3.855], [-1.256, 5.089, -3.854], [1.26, 0.728, -3.854], [2.517, 2.911, -3.856], [1.264, 5.093, -3.853], [3.775, 0.73, -3.852], [5.036, 2.907, -2.313], [3.777, 5.088, -2.313], [6.294, 0.727, -2.313], [0.0, 2.907, -2.313], [-1.259, 5.088, -2.313], [1.259, 0.727, -2.313], [2.518, 2.907, -2.313], [1.259, 5.088, -2.313], [3.777, 0.727, -2.313], [-1.259, 3.634, -1.799], [-2.518, 5.814, -1.799], [0.0, 1.454, -1.799], [1.259, 3.634, -1.799], [0.0, 5.814, -1.799], [2.518, 1.454, -1.799], [3.777, 3.634, -1.799], [2.518, 5.814, -1.799], [5.036, 1.454, -1.799], [-1.259, 3.634, -0.257], [-2.518, 5.814, -0.257], [0.0, 1.454, -0.257], [1.259, 3.634, -0.257], [0.0, 5.814, -0.257], [2.518, 1.454, -0.257], [3.777, 3.634, -0.257], [2.518, 5.814, -0.257], [5.036, 1.454, -0.257], [0.0, 4.361, 0.257], [-1.259, 6.541, 0.257], [1.259, 2.18, 0.257], [2.518, 4.361, 0.257], [1.259, 6.541, 0.257], [3.777, 2.18, 0.257], [5.036, 4.361, 0.257], [0.0, 0.0, 0.257], [-1.259, 2.18, 0.257], [0.0, 4.361, 1.799], [-1.259, 6.541, 1.799], [1.259, 2.18, 1.799], [2.518, 4.361, 1.799], [1.259, 6.541, 1.799], [3.777, 2.18, 1.799], [5.036, 4.361, 1.799], [0.0, 0.0, 1.799], [-1.259, 2.18, 1.799], [1.259, 5.088, 2.313], [3.777, 0.727, 2.313], [2.518, 2.907, 2.313], [3.777, 5.088, 2.313], [6.294, 0.727, 2.313], [5.036, 2.907, 2.313], [-1.259, 5.088, 2.313], [1.259, 0.727, 2.313], [0.0, 2.907, 2.313], [1.259, 5.084, 3.857], [3.774, 0.724, 3.853], [2.518, 2.902, 3.854], [3.78, 5.083, 3.854], [6.296, 0.724, 3.851], [5.034, 2.907, 3.851], [-1.258, 5.086, 3.851], [1.258, 0.722, 3.85], [0.002, 2.904, 3.856], [3.773, 3.629, 4.372], [5.035, 1.449, 4.364], [-1.257, 3.632, 4.363], [0.0, 5.814, 4.364], [2.515, 1.448, 4.363], [0.002, 1.45, 4.362], [1.26, 3.631, 4.367], [2.519, 5.811, 4.363], [-2.516, 5.813, 4.364], [3.782, 3.632, 5.914], [2.516, 1.448, 5.906], [5.036, 1.449, 5.908], [-1.257, 3.633, 5.905], [-0.002, 1.448, 5.905], [-0.002, 5.809, 5.906], [1.256, 3.637, 5.911], [2.522, 5.813, 5.904], [-2.516, 5.806, 5.907], [-2.514, 4.355, 6.427], [2.516, -0.005, 6.428], [1.255, 2.18, 6.424], [1.26, 6.535, 6.422], [2.522, 4.36, 6.425], [-0.003, 4.359, 6.43], [3.776, 2.174, 6.423], [-3.774, 6.536, 6.428], [-1.259, 2.18, 6.421], [1.254, 2.185, 7.965], [2.524, 4.364, 7.966], [-0.002, 4.364, 7.969], [1.258, 6.538, 7.968], [3.777, 2.177, 7.962], [5.039, 4.361, 7.962], [-1.259, 6.542, 7.97], [-1.261, 2.179, 7.965], [0.002, -0.0, 7.97], [2.519, 2.907, 8.467], [-1.262, 5.089, 8.474], [-0.008, 2.912, 8.485], [5.031, 2.904, 8.478], [1.254, 0.731, 8.48], [3.788, 5.09, 8.485], [3.778, 0.72, 8.483], [1.264, 5.087, 8.482], [6.295, 0.724, 8.49], [2.519, 2.908, 9.984], [-1.262, 5.092, 10.004], [5.024, 2.9, 10.014], [1.253, 0.747, 10.018], [-0.018, 2.916, 10.028], [1.276, 5.089, 10.018], [3.781, 0.713, 10.028], [3.791, 5.102, 10.029], [6.3, 0.731, 10.047], [3.767, 3.636, 10.515], [1.264, 3.63, 10.507], [2.526, 1.464, 10.511], [-1.299, 3.648, 10.528], [-2.489, 5.845, 10.536], [0.007, 5.778, 10.526], [-0.006, 1.48, 10.571], [5.024, 1.442, 10.559], [2.538, 5.816, 10.565], [3.742, 3.6, 11.887], [1.315, 3.605, 11.88], [2.516, 1.499, 11.88], [0.054, 5.667, 11.94], [-1.396, 3.675, 11.946], [-2.407, 5.931, 11.952], [0.005, 1.554, 11.99], [4.942, 1.42, 11.982], [2.602, 5.755, 11.986], [6.298, 0.729, 13.01], [4.53, 4.602, 13.255], [0.063, 3.794, 13.26], [3.049, 0.356, 13.262], [2.543, 2.923, 14.588], [0.669, 0.662, 15.041], [1.519, 5.684, 15.045], [5.459, 2.428, 15.05], [-1.239, 5.102, 15.588], [3.55, 1.196, 16.391], [3.536, 4.653, 16.393], [0.554, 2.911, 16.394], [6.322, 0.733, 17.154], [1.591, 0.219, 17.802], [5.362, 3.435, 17.807], [0.693, 5.094, 17.804], [2.544, 2.926, 18.557], [3.484, 5.604, 19.304], [-0.258, 2.384, 19.299], [4.388, 0.762, 19.273], [-1.227, 5.072, 19.973], [1.587, 4.578, 20.789], [1.566, 1.328, 20.816], [4.474, 2.948, 20.714], [6.258, 0.718, 21.378]]}, "structure_relaxed_in_r2scan": {"lattice_angstrom": [[7.553, 0.0, 0.0], [-3.777, 6.541, 0.0], [-1.393, 1.771, 37.931]], "species": ["Nb", "Nb", "Nb", "Ge", "Ge", "Nb", "Nb", "Nb", "Nb", "Nb", "Nb", "O", "O", "O", "O", "O", "O", "O", "O", "O", "C", "C", "C", "C", "C", "C", "C", "C", "C", "C", "C", "C", "C", "C", "C", "C", "C", "C", "C", "C", "C", "C", "C", "C", "C", "C", "C", "C", "C", "C", "C", "C", "C", "C", "C", "C", "C", "C", "C", "C", "C", "C", "C", "C", "C", "C", "C", "C", "C", "C", "C", "C", "C", "C", "C", "C", "C", "C", "C", "C", "C", "C", "C", "C", "C", "C", "C", "C", "C", "C", "C", "C", "C", "C", "C", "C", "C", "C", "C", "C", "C", "C", "C", "C", "C", "C", "C", "C", "C", "C", "C", "C", "C", "C", "C", "C", "C", "C", "C", "C", "C", "C", "C", "C", "C", "C", "C", "C", "C", "C", "C", "C", "C", "C", "C", "C", "C", "C", "C", "C", "C", "C", "C", "C", "C", "C", "C", "C", "C", "C", "C", "C", "C", "C", "C", "C", "C", "C", "C", "C", "C", "C", "C", "C", "C", "C", "C", "C", "C", "C", "C", "C", "C", "C", "C", "C", "C", "C", "C", "C", "C", "C", "C", "C", "C", "C", "C", "C", "C", "C", "C", "C", "C", "C", "C", "C", "C", "C", "C", "C", "C", "C", "C", "C", "C", "C", "C", "C", "C", "C", "C", "C", "C", "C", "C", "C", "C", "C", "O", "O", "O", "O", "O", "O", "O", "O", "O", "Ge", "Nb", "Nb", "Nb", "Ge", "Nb", "Nb", "Nb", "Ge", "Nb", "Nb", "Nb", "Ge", "Nb", "Nb", "Nb", "Ge", "Nb", "Nb", "Nb", "Ge", "Nb", "Nb", "Nb", "Ge"], "cartesian_positions_angstrom": [[1.127, 5.018, -15.958], [0.879, 1.562, -15.932], [-1.824, 3.575, -15.866], [4.209, 1.2, -15.236], [0.112, 3.192, -14.244], [2.75, 4.151, -13.955], [6.471, 0.755, -13.5], [-2.635, 5.786, -13.524], [0.121, 5.624, -13.305], [2.227, 1.635, -13.326], [5.0, 2.925, -13.253], [2.517, 4.369, -12.008], [5.064, 0.03, -11.972], [2.519, -0.005, -11.968], [0.017, 0.003, -11.952], [3.736, 2.147, -11.918], [6.292, 2.164, -11.912], [-2.49, 4.388, -11.91], [-0.021, 4.333, -11.878], [1.184, 2.193, -11.852], [2.515, 4.361, -10.608], [5.046, 0.003, -10.562], [-3.772, 6.542, -10.552], [3.763, 2.176, -10.527], [6.295, 2.175, -10.522], [-0.004, 4.362, -10.521], [-1.259, 6.542, -10.533], [-2.507, 4.368, -10.529], [1.249, 2.182, -10.502], [1.262, 5.089, -10.041], [3.777, 5.088, -10.043], [3.78, 0.724, -10.029], [6.296, 0.724, -10.032], [2.515, 2.915, -10.026], [5.031, 2.906, -10.022], [1.257, 0.722, -10.014], [-1.257, 5.095, -10.005], [-0.005, 2.909, -9.997], [1.264, 5.085, -8.488], [3.767, 5.088, -8.488], [3.773, 0.722, -8.482], [6.296, 0.729, -8.485], [2.528, 2.915, -8.482], [1.258, 0.717, -8.476], [5.038, 2.906, -8.479], [-1.259, 5.1, -8.472], [-0.006, 2.914, -8.473], [1.265, 3.63, -7.964], [0.002, 1.456, -7.962], [2.514, 1.456, -7.97], [5.032, 1.451, -7.967], [2.515, 5.817, -7.971], [-2.525, 5.81, -7.962], [0.006, 5.814, -7.963], [3.782, 3.639, -7.964], [-1.261, 3.644, -7.962], [1.26, 3.638, -6.423], [0.0, 1.454, -6.421], [2.518, 1.456, -6.428], [2.521, 5.816, -6.428], [-2.518, 5.815, -6.421], [5.036, 1.454, -6.422], [0.002, 5.815, -6.421], [3.776, 3.637, -6.422], [-1.259, 3.635, -6.424], [1.259, 2.182, -5.914], [1.261, 6.542, -5.911], [3.776, 2.181, -5.912], [2.517, 4.365, -5.909], [-1.257, 6.545, -5.907], [-1.259, 2.182, -5.909], [0.0, 0.001, -5.909], [5.037, 4.361, -5.909], [-0.0, 4.362, -5.908], [3.775, 2.18, -4.37], [5.035, -0.0, -4.369], [1.259, 2.181, -4.371], [3.775, 6.543, -4.368], [6.29, 2.182, -4.367], [2.521, 4.362, -4.367], [2.516, -0.002, -4.364], [-2.514, 4.364, -4.368], [0.005, 4.363, -4.366], [5.031, 2.91, -3.855], [3.78, 5.089, -3.855], [6.292, 0.729, -3.855], [-0.001, 2.908, -3.856], [-1.255, 5.086, -3.853], [1.258, 0.728, -3.855], [2.517, 2.908, -3.855], [1.263, 5.089, -3.853], [3.775, 0.727, -3.856], [5.036, 2.907, -2.313], [3.777, 5.088, -2.313], [6.294, 0.727, -2.313], [0.0, 2.907, -2.313], [-1.259, 5.088, -2.313], [1.259, 0.727, -2.313], [2.518, 2.907, -2.313], [1.259, 5.088, -2.313], [3.777, 0.727, -2.313], [-1.259, 3.634, -1.799], [-2.518, 5.814, -1.799], [0.0, 1.454, -1.799], [1.259, 3.634, -1.799], [0.0, 5.814, -1.799], [2.518, 1.454, -1.799], [3.777, 3.634, -1.799], [2.518, 5.814, -1.799], [5.036, 1.454, -1.799], [-1.259, 3.634, -0.257], [-2.518, 5.814, -0.257], [0.0, 1.454, -0.257], [1.259, 3.634, -0.257], [0.0, 5.814, -0.257], [2.518, 1.454, -0.257], [3.777, 3.634, -0.257], [2.518, 5.814, -0.257], [5.036, 1.454, -0.257], [0.0, 4.361, 0.257], [-1.259, 6.541, 0.257], [1.259, 2.18, 0.257], [2.518, 4.361, 0.257], [1.259, 6.541, 0.257], [3.777, 2.18, 0.257], [5.036, 4.361, 0.257], [0.0, 0.0, 0.257], [-1.259, 2.18, 0.257], [0.0, 4.361, 1.799], [-1.259, 6.541, 1.799], [1.259, 2.18, 1.799], [2.518, 4.361, 1.799], [1.259, 6.541, 1.799], [3.777, 2.18, 1.799], [5.036, 4.361, 1.799], [0.0, 0.0, 1.799], [-1.259, 2.18, 1.799], [1.259, 5.088, 2.313], [3.777, 0.727, 2.313], [2.518, 2.907, 2.313], [3.777, 5.088, 2.313], [6.294, 0.727, 2.313], [5.036, 2.907, 2.313], [-1.259, 5.088, 2.313], [1.259, 0.727, 2.313], [0.0, 2.907, 2.313], [1.259, 5.087, 3.854], [3.774, 0.728, 3.856], [2.52, 2.908, 3.853], [3.782, 5.088, 3.857], [6.292, 0.727, 3.855], [5.037, 2.911, 3.854], [-1.257, 5.086, 3.854], [1.264, 0.726, 3.853], [0.002, 2.908, 3.857], [3.777, 3.634, 4.372], [5.033, 1.457, 4.367], [-1.258, 3.635, 4.373], [0.001, 5.815, 4.364], [2.517, 1.457, 4.371], [0.003, 1.451, 4.364], [1.263, 3.635, 4.369], [2.519, 5.812, 4.368], [-2.513, 5.815, 4.369], [3.778, 3.633, 5.912], [2.517, 1.452, 5.911], [5.034, 1.455, 5.91], [-1.261, 3.636, 5.915], [-0.002, 1.454, 5.907], [0.0, 5.813, 5.906], [1.259, 3.636, 5.909], [2.518, 5.81, 5.911], [-2.519, 5.818, 5.91], [-2.521, 4.364, 6.422], [2.518, -0.001, 6.424], [1.256, 2.183, 6.422], [1.259, 6.541, 6.423], [2.52, 4.358, 6.427], [0.002, 4.36, 6.423], [3.774, 2.178, 6.426], [-3.779, 6.542, 6.427], [-1.259, 2.18, 6.43], [1.258, 2.185, 7.964], [2.517, 4.366, 7.967], [-0.003, 4.365, 7.962], [1.262, 6.542, 7.967], [3.772, 2.173, 7.966], [5.037, 4.36, 7.962], [-1.259, 6.543, 7.965], [-1.267, 2.18, 7.974], [-0.004, -0.002, 7.971], [2.518, 2.911, 8.473], [-1.26, 5.09, 8.475], [-0.008, 2.912, 8.479], [5.025, 2.905, 8.487], [1.254, 0.73, 8.476], [3.782, 5.088, 8.484], [3.779, 0.716, 8.486], [1.258, 5.091, 8.481], [6.293, 0.726, 8.493], [2.516, 2.91, 9.996], [-1.261, 5.089, 10.01], [5.025, 2.902, 10.028], [1.26, 0.739, 10.019], [-0.012, 2.911, 10.026], [1.274, 5.09, 10.024], [3.785, 0.714, 10.032], [3.785, 5.092, 10.032], [6.29, 0.73, 10.042], [3.764, 3.633, 10.533], [1.261, 3.631, 10.519], [2.528, 1.462, 10.523], [-1.289, 3.645, 10.532], [-2.497, 5.836, 10.54], [0.006, 5.783, 10.539], [-0.005, 1.467, 10.558], [5.026, 1.447, 10.57], [2.534, 5.818, 10.569], [3.705, 3.617, 11.896], [1.304, 3.587, 11.88], [2.543, 1.516, 11.887], [0.042, 5.682, 11.95], [-1.394, 3.66, 11.939], [-2.438, 5.906, 11.952], [0.024, 1.538, 11.963], [4.952, 1.439, 11.972], [2.577, 5.759, 11.973], [6.296, 0.735, 12.945], [4.663, 4.486, 13.264], [0.072, 3.922, 13.259], [2.838, 0.261, 13.266], [2.517, 2.921, 14.584], [0.611, 0.548, 15.103], [1.477, 5.68, 15.093], [5.516, 2.395, 15.096], [-1.25, 5.08, 15.635], [3.499, 1.163, 16.342], [3.523, 4.625, 16.361], [0.548, 2.877, 16.385], [6.289, 0.709, 17.192], [1.56, 0.22, 17.826], [5.339, 3.417, 17.828], [0.658, 5.094, 17.806], [2.504, 2.912, 18.566], [3.399, 5.603, 19.295], [-0.267, 2.361, 19.226], [4.351, 0.761, 19.262], [-1.248, 5.097, 19.92], [1.512, 4.58, 20.801], [1.482, 1.339, 20.917], [4.469, 2.996, 20.644], [6.218, 0.74, 21.428]]}}], "run_times": ["structure search with the learned potential PET-MAD, 2 runs (238 to 252 atoms): 1,407 to 1,685 s each on 16 vCPUs (AMD EPYC).", "r²SCAN relaxation in our DFT code, 2 runs (238 to 252 atoms): 461 to 511 s each on 16 vCPUs (AMD EPYC, Intel Xeon).", "r²SCAN single point in our DFT code, 2 runs (238 to 252 atoms): 594 to 1,231 s each on 16 vCPUs (AMD EPYC, Intel Xeon)."]}